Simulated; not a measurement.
{"formula": "Rb4ClF3", "space_group": "Cmmm", "property": "orbital make-up of the electronic states", "method": {"name": "r²SCAN+rVV10, with Löwdin's projections of the states", "program": "our DFT code", "known_error": "In our tests on 61 crystals, our DFT code and VASP agreed within 0.05 eV on a centre and 1 point on a share nine times in ten, but another choice of orbitals often changes a share by 10 to 60% of itself, and typically moves a centre by 0.1 eV, or by 0.3 for an early metal's d and 0.7 for a metal's p."}, "notes": ["Our DFT code projects the states on free atoms' orbitals, made orthogonal by Löwdin's method, and our own script averages over energy, so counts and shares are approximate.", "A shell's centre is the mean energy of the middle 80% of its filled states, over all its element's atoms, and its marks are the means around their 10% and 90% points. Its count includes its share of the bonds, so a formally empty shell has one too.", "What a shell has below the lowest energy that is counted, as in the 2s bands of N, O and F, is left out, so its count can be short.", "Energies are from the valence-band top, and states are counted down to −12 eV, or −17 for Rb 4p. A shell may have gaps between its marks, so its centre is a mean and needn't be a level. Weight in a distant band can pull a mark far out, and the centre too.", "The shares of the highest filled and the lowest empty state are means over any states that are degenerate with them. Those within 0.3 eV can differ, since a flatter band nearby can outweigh that state.", "These states are calculated without spin–orbit coupling, which would split Rb 4p.", "The remaining notes are on the crystal's structure and ground state.", "The gap of a halide in r²SCAN+rVV10 is typically 25 to 35% too narrow, by our tests."], "caution": "Some of these results are doubtful; see the notes after them.", "structure": {"cell": {"a": 8.3, "b": 11.716, "c": 4.121}, "sites": [["Rb", "4g", 0.221, 0, 0], ["Rb", "4j", 0, 0.2364, 0.5], ["Cl", "2c", 0.5, 0, 0.5], ["F", "2d", 0, 0, 0.5], ["F", "4e", 0.25, 0.25, 0]], "relaxed_in": "r²SCAN+rVV10", "starting_structure": "a calculated one from the Alexandria database"}, "values": {"filled_shells": {"Rb 4p": {"electrons_per_atom": 6.0, "centre_eV": -7.92, "lower_mark_eV": -8.2, "upper_mark_eV": -7.7}, "Cl 3p": {"electrons_per_atom": 5.8, "centre_eV": -0.33, "lower_mark_eV": -0.8, "upper_mark_eV": -0.1}, "F 2p": {"electrons_per_atom": 5.8, "centre_eV": -0.65, "lower_mark_eV": -1.2, "upper_mark_eV": -0.3}}, "shares_within_0.3_eV_of_the_valence_band_top_percent": {"Cl 3p": 53, "F 2p": 44, "the rest": 3}, "shares_within_0.3_eV_of_the_conduction_band_bottom_percent": {"F 2p": 1, "Cl 3p": 1, "the rest": 99}, "shares_of_the_highest_filled_state_percent": {"Cl 3p": 93, "F 2p": 5, "the rest": 2}, "shares_of_the_lowest_empty_state_percent": {"the rest": 100}}, "ground_state": {"method": "r²SCAN+rVV10", "program": "our DFT code", "energy_above_hull_meV_per_atom": 52, "magnetic_order": "none"}, "notes_on_the_results": {"notes": ["The highest energy at which Rb 4p holds most of the states is −7.65 eV, and the next band begins 6.25 eV above that.", "The rest of the states lies in shells that aren't named, such as most elements' outer s, or in no orbital, as between the atoms. At the conduction-band bottom it is so large that the named shells are a poor description. Most metals' empty p shells aren't projected on, so their neighbours' counts and shares take in part of that weight."]}, "run_times": {"this_property": ["Our DFT code, r²SCAN+rVV10 single point with density of states (8 atoms, 96 k-points, 896-point k-mesh for the density of states): 22 s on 16 vCPUs (Intel Xeon)."]}}